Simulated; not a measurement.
{"formula": "Ta2NiSe7", "space_group": "C2/m", "property": "vacancy", "of": {"defect": "Se vacancy", "site": ["Se", "4i", 0.0668, 0, 0.2943], "charge": 0}, "method": {"name": "r²SCAN+rVV10 supercell, relaxed in a fixed cell", "program": "dft", "known_error": "In 25 pure metals the vacancy's energy was 0.3 eV from the measured one on average and up to 1.1 eV off; no alloy or metallic compound was checked, and of magnetic compounds only two oxides, whose O vacancies were 0.3 and 0.9 eV too high."}, "notes": ["It is in a supercell of 100 atoms that repeats every 11.2 Å.", "In the compound the chemical potential of Se is at most its element's, and wherever it is lower, the vacancy costs less by as much.", "An element's sites are numbered in the order in which the structure lists them.", "The values leave out spin–orbit coupling."], "structure": {"cell": {"a": 13.997, "b": 3.495, "c": 18.633, "beta": 108.59}, "sites": [["Ni", "4i", 0.1896, 0, 0.2112], ["Ta", "4i", 0.2723, 0, 0.9106], ["Ta", "4i", 0.3477, 0, 0.6012], ["Se", "4i", 0.0223, 0, 0.4178], ["Se", "4i", 0.0668, 0, 0.2943], ["Se", "4i", 0.1353, 0, 0.9879], ["Se", "4i", 0.2394, 0, 0.7004], ["Se", "4i", 0.3002, 0, 0.4465], ["Se", "4i", 0.3429, 0, 0.1727], ["Se", "4i", 0.4161, 0, 0.8607]], "relaxed_in": "r²SCAN+rVV10", "starting_structure": "a calculated one from the Materials Project"}, "values": {"formation_energy_with_its_atom_put_in_its_element_eV": 0.84, "the_same_with_no_atom_moved_eV": 1.74, "element_as": "trigonal Se (space group P3_121)", "change_of_net_moment_muB": 0.0}, "ground_state": {"method": "r²SCAN+rVV10", "program": "dft", "energy_above_hull_meV_per_atom": 10, "magnetic_order": "none"}, "notes_on_the_results": {"notes": ["Of the sites that DFT relaxed, the cheapest is Se2.", "Relaxing moves the nearest atoms: 1 Se by 1.39 Å inwards; 2 Ta by 0.11 Å outwards; 1 Ni by 0.19 Å outwards.", "A learned potential (PET-OMat) gave DFT its first guesses, and found no other low minimum by pushing the atoms around this vacancy. From the undistorted crystal, DFT reached the same energy. Also relaxed: Se1, at the same energy (its largest move is Se's 1.17 Å); Se4, 0.37 eV higher (its largest move is Se's 0.27 Å); Se6, 0.81 eV higher (its largest move is Ta's 0.54 Å); Se7, 1.04 eV higher. Part of that comparison is only on the relaxation's coarser k-points. Further sites were relaxed only with that potential, which puts Se3 and Se5 higher, though it can misrank them."]}, "run_times": {"this_property": ["The learned potential PET-OMat, relaxations of a supercell with a vacancy (99 atoms, 7 defect positions): 65 s on 16 vCPUs (AMD EPYC).", "r²SCAN+rVV10 relaxation in a fixed cell, 11 runs (9 k-points): from 97 s (100 atoms, 6 steps) to 5.5 min (99 atoms, spin-polarised, 5 steps) on 16 vCPUs (AMD EPYC), summing to 39 min.", "r²SCAN+rVV10 single point, 29 runs: from 10 s (20 atoms, 45 k-points) to 7.7 min (99 atoms, 96 k-points) on 16 vCPUs, summing to 92 min.", "Together these used 35 vCPU-hours.", "Its runs, timed or not, include those on the perfect crystal, but not any shared ones behind its element's energy."]}}